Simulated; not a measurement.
{"formula": "CuNb13O33", "space_group": "C2/m", "property": "self-trapping of a carrier as a small polaron", "of": {"carrier": "electron"}, "method": {"name": "r²SCAN supercell at one k-point, searched from several distortions in PBEsol, with the carrier's self-interaction avoided by taking its energy from an orbital of the distorted, neutral cell and its forces from a run with a twentieth of it", "program": "VASP 6.6.1, with our DFT code for the permittivities", "known_error": "In 34 cases in oxides and halides, of which only three were free holes, it agreed with measurement on whether a carrier traps itself."}, "notes": ["Only a few of the crystal's bonds and sites were distorted, so a trap elsewhere isn't ruled out.", "The remaining notes are on the crystal's structure and ground state.", "r²SCAN binds monovalent Cu in oxides too weakly against divalent Cu and the metal, by about 0.1 eV for each Cu atom in our test against measurement. So it makes Cu₂O unstable against CuO and Cu, though the real one is stable.", "r²SCAN puts Cu's and Ag's filled d levels too high, so such a compound's gap is typically 0.8 to 1.5 eV too narrow, and can close."], "caution": "Some of these results are doubtful; see the notes after them.", "structure": {"cell": {"a": 22.619, "b": 3.811, "c": 15.502, "beta": 91.55}, "sites": [["Cu", "2a", 0, 0, 0], ["Nb", "2c", 0, 0, 0.5], ["Nb", "4i", 0.0694, 0, 0.7285], ["Nb", "4i", 0.088, 0, 0.1805], ["Nb", "4i", 0.1389, 0, 0.9665], ["Nb", "4i", 0.156, 0, 0.4082], ["Nb", "4i", 0.2242, 0, 0.6384], ["Nb", "4i", 0.2927, 0, 0.8726], ["O", "2d", 0, 0.5, 0.5], ["O", "4i", 0.0125, 0, 0.2116], ["O", "4i", 0.0345, 0, 0.6198], ["O", "4i", 0.0731, 0, 0.0486], ["O", "4i", 0.0825, 0, 0.4531], ["O", "4i", 0.102, 0, 0.8649], ["O", "4i", 0.129, 0, 0.2896], ["O", "4i", 0.1526, 0, 0.6931], ["O", "4i", 0.1821, 0, 0.113], ["O", "4i", 0.1959, 0, 0.5267], ["O", "4i", 0.2235, 0, 0.9307], ["O", "4i", 0.2512, 0, 0.3624], ["O", "4i", 0.2664, 0, 0.7637], ["O", "4i", 0.3201, 0, 0.5989], ["O", "4i", 0.3456, 0, 0.0028], ["O", "4i", 0.3884, 0, 0.8336], ["O", "4i", 0.4294, 0, 0.2536]], "relaxed_in": "r²SCAN", "starting_structure": "a measured one from the Crystallography Open Database"}, "values": {"trapping_energy_eV": 0.0}, "ground_state": {"method": "r²SCAN", "program": "our DFT code", "energy_above_hull_meV_per_atom": 3, "magnetic_order": "none"}, "notes_on_the_results": {"notes": ["By its imaginary polar vibration the perfect crystal would distort at 0 K, and these numbers are for the undistorted form.", "The supercell has 141 atoms, and its images lie 11.4 Å apart. In that cell, at one mean-value k-point, away from Γ, VASP relaxed four starting distortions with PBEsol, in which none bound the electron, and then the likeliest of them with r²SCAN. In r²SCAN, at that k-point, the undistorted cell's lowest empty orbital is 97% on Nb, counting only what lies within spheres about the atoms, which would miss much of it if it is s-like.", "No self-trapped electron was found. From the likeliest starting structure it spread too far to count as localised in both functionals, even when the forces that it exerts on the atoms were artificially increased. So the trapping energy is given as 0. A large polaron, wider than the cell, isn't ruled out.", "A starting distortion around a single atom was calculated for Nb, and for no other element. A lower state may have been missed, since the starting structures covered three of the seven sites of Nb."]}, "run_times": {"this_property": ["Our DFT code, r²SCAN single point (47 atoms, 20 k-points): 11 s on 16 vCPUs (AMD EPYC).", "Our DFT code, r²SCAN DFPT Γ-point phonons, permittivity and Born charges with their ground state (47 atoms, 40 k-points, further k-points of its own for the field's response): 9.4 min on 16 vCPUs (AMD EPYC).", "pydefect, finite-size charge corrections, 4 runs: 6 to 7 s each on 4 vCPUs (AMD EPYC), summing to 25 s."]}}